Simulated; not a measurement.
{"subject": "A step of wet etching: the Si–O bond of Si(OSiH₃)₂F–OSiH₃, attacked in water by water, helped by NH₄⁺, with 3 further water molecules", "context": "The cluster is a free molecule that stands for one site of SiO₂, with no lattice to hold it. The etchant is met in ammonium salts. Clusters and etchants are crossed systematically, so this needn't be a workable etch, and one step's rate isn't a film's etch rate.", "cluster_smiles": "F[Si:1](O[SiH3])(O[SiH3])[O:2][SiH3]", "etchant_smiles": "[OH2:3].[NH4+]", "numbered_atoms": "1 is the centre, 2 leaves it, and 3 or an atom like it attacks. Protons on N, O, S and halogens are free to move, so the names are of the starting forms.", "total_charge": 1, "method": {"search": "A learned potential (OrbMol-v2), with a correction for the solvent that we fitted to DFT, searched at random for the complexes, intermediates and saddles, with protons passing directly or by way of the other molecules. It kept only paths on which the named etchant breaks the named bond, though a water may bind the centre too, and which leave the cluster's other bonds whole. So an attack by another of the molecules, on another bond or on a capping group may be faster. Most of that search ran on a quicker network that we taught to copy the potential, which then refined the lowest. All structures are closed shells, so no path by way of radicals, or of the solid's own electrons and holes, was searched.", "structures_and_vibrations": "B3LYP-D4 in PySCF, in a C-PCM continuum of water with SMD's radii (but at least 2 Å for metals), then converged the lowest candidates, followed each saddle downhill to both its ends by relaxations in short steps, and gave the vibrations, by differences of its forces. Its basis is def2-SVP on H to F, and def2-TZVP on heavier atoms without the main groups' f functions, with diffuse functions on N, chalcogens and halogens. Every structure, vibration and energy here is from DFT or beyond. ", "energies": "Final energies are single points by PySCF, in the def2-TZVPD basis with density fitting, in SMD's continuum of water at 25 °C, with SMD18's radii for Br and I and at least 2 Å for each metal. Elements past Kr have def2's scalar-relativistic core potentials, and there is no other relativity, no spin–orbit coupling and no counterpoise correction. The second continuum is C-PCM, with 1.2 times the van der Waals radii (1.32 Å for H, and at least 2.4 Å for metals) and no surface tensions. The values in a vacuum are on the same structures. There most ions with two or more negative charges don't bind their last electrons, which only the basis holds in. CCSD(T) is a composite estimate of its basis limit in a vacuum, with ωB97M-V's solvation energy added: Hartree–Fock in quadruple zeta, MP2's correlation extrapolated from triple and quadruple zeta (both by PySCF), and Psi4's DLPNO-CCSD(T) less its local MP2 in triple zeta, with its normal cut-offs, but for a tight one on pairs and looser ones on triples. The bases are jun-cc-pV(n+d)Z for H, B to F and Al to Cl, cc-pwCVnZ for the d block, and aug-cc-pwCVnZ less its highest diffuse shell for the heavier p block, with core potentials from Cu on. The d block's outer cores and the heavier p block's d shells are correlated, and other cores are frozen. On 14 small reactions of ours, the local approximation was 0.014 eV (0.6% of their mean size) from canonical CCSD(T) on average, and at most 0.04 eV (3%), and bound every complex a little too weakly.", "charges_and_bond_orders": "Charges, Wiberg's bond orders (both in intrinsic atomic orbitals) and frontier levels are ωB97M-V's in SMD. Atoms are numbered by their lines in that point's own structure, and angles are in degrees.", "free_energies": "A free energy adds to each method's energy the zero-point and thermal terms of a rigid rotor and harmonic oscillator, with Grimme's free-rotor entropy for soft modes, at 1 mol/L. Each state is the lowest arrangement that was found for it, with no symmetry number or entropy of conformers, so values are for one bond. Changes of conformer and of hydrogen bonds, the moves of protons away from an intermediate's centre or within the reactants' and products' complexes, and a metal's uptake of water are all taken to be fast.", "barriers_and_rates": "The barrier is the largest rise in free energy along the path, from the separate reactants, their complex, or any intermediate that is reached before that rise's top. B3LYP-D4, with estimated thermal terms, judges which minima off the path are so reached. But where such a minimum seemed deep enough to raise the barrier, and its way in lay within about 30 kJ/mol of that top, ωB97M-V at 25 °C settles it for all methods. Every method's barrier is along the path that is lowest by ωB97M-V, which needn't be its own lowest. Rates are Eyring's, with no tunnelling or recrossing. The continuum is that of pure water at 25 °C at every temperature, which is a rough stand-in for a hot or concentrated bath, and its own entropy is counted in the energy. Bringing molecules together costs a gas's entropy here, so a barrier from the separate reactants probably grows too fast with temperature, by roughly 15 kJ/mol in 100 K, and these rates give no reliable activation energy."}, "known_errors": "These calculations missed their check against measurements, in every method. On 31 measured rates of molecules in water, ωB97M-V's barriers are 13 kJ/mol (17%) off on average, which is over a hundredfold in rate. It orders 49 of 53 clearly different pairs of molecules' rates rightly, but its differences are about as far off as the measured ones are large. Against 19 etch rates of Si, Ge and their compounds, each taken as one site's barrier, it's 27 kJ/mol (30%) off, and orders only 16 of 21 clear pairs rightly, so it doesn't predict selectivities. Its 22 activation energies are 30 kJ/mol (51%) too low on average. No molecule tested an oxidation, fluoride's attack on Si, or any bond of Si or Ge but Si–O, and nothing tested HfO₂, ZrO₂, a low-k film or any III–V compound but AlN. For Si–O bonds, ωB97M-V's barriers are 13 kJ/mol (19%) too high on average for four methylsiloxanes with H₃O⁺ and OH⁻, but 30 (30%) too low against six etch rates of silica. Water's own path also runs in such a bath, so a barrier above water's doesn't mean that this etchant slows the step. In our own tests, three new searches in place of the one, with an earlier and less thorough way of following them up, moved 102 barriers by 4 kJ/mol (6%) on average, 13 of them by over 10, and by at most 26. Converging and vibrating the structures again in a triple-zeta basis on every atom moved 21 smaller cases' barriers by 1.2 kJ/mol (1.4%) on average, and by at most 4. The forces leave out the grid's response. Adding it, on a finer grid, moved 34 structures' free energies by 0.3 kJ/mol on average (0.4% of a typical barrier), and by at most 3.", "separate_reactants": {"about": "The zero of every level is the cluster alone at 1 mol/L, and the etchant together with its waters at 1 mol/L, each in the continuum. The etchant's waters are arranged as in a further search, for forms with fewer hydrogen bonds, whose softer vibrations lower the free energy. ", "cluster": {"centre": "Si2", "centre's_charge": 2.02, "centre's_neighbours": [{"atoms": "Si2–O7", "group": "O(Si), which leaves", "length_ang": 1.605, "bond_order": 0.75, "charge": -1.02, "hydrogen_bonds_accepted": 0}, {"atoms": "Si2–F1", "group": "F", "length_ang": 1.605, "bond_order": 0.63, "charge": -0.58, "hydrogen_bonds_accepted": 0, "angle_from_the_leaving_atom": 107}, {"atoms": "Si2–O3", "group": "O(Si)", "length_ang": 1.606, "bond_order": 0.75, "charge": -1.02, "hydrogen_bonds_accepted": 0, "angle_from_the_leaving_atom": 112}, {"atoms": "Si2–O5", "group": "O(Si)", "length_ang": 1.606, "bond_order": 0.75, "charge": -1.02, "hydrogen_bonds_accepted": 0, "angle_from_the_leaving_atom": 112}], "highest_filled_eV": -11.24, "lowest_empty_eV": 0.705}, "etchant_with_its_waters": {"molecules": "NH₄⁺ + 4 H₂O", "highest_filled_eV": -11.827, "imaginary_modes_counted_as_real_per_cm": ["42i", "26i", "24i"]}}, "mechanism": "associative: the centre takes a new group, and the bond breaks afterwards", "lowest_path_found": [{"point": "the reactants' complex", "molecules": "Si₄H₉O₃F + NH₄⁺ + 4 H₂O", "free_energy_at_25_C_kJ_per_mol": {"ωB97M-V": 44.3, "PBE0-D3(BJ)": 41.8, "r²SCAN-D4": 36.7, "LC-ωPBE-D3(BJ)": 45.0, "ωB97M-V in C-PCM": 49.6}, "energy_without_thermal_terms_by_ωB97M-V_kJ_per_mol": -53.6, "centre": "Si2", "centre's_charge": 2.0, "centre's_neighbours": [{"atoms": "Si2–O7", "group": "O(Si), which leaves", "length_ang": 1.606, "bond_order": 0.75, "charge": -1.01, "hydrogen_bonds_accepted": 0}, {"atoms": "Si2–F1", "group": "F", "length_ang": 1.61, "bond_order": 0.62, "charge": -0.58, "hydrogen_bonds_accepted": 0, "angle_from_the_leaving_atom": 107}, {"atoms": "Si2–O3", "group": "O(Si)", "length_ang": 1.619, "bond_order": 0.73, "charge": -1.01, "hydrogen_bonds_accepted": 1, "angle_from_the_leaving_atom": 111}, {"atoms": "Si2–O5", "group": "O(Si)", "length_ang": 1.601, "bond_order": 0.76, "charge": -1.01, "hydrogen_bonds_accepted": 0, "angle_from_the_leaving_atom": 114}]}, {"point": "saddle 1", "what": "Between the two ends of its descents, Si2–O11 forms.", "unstable_mode_per_cm": "113i", "that_mode_mostly_changes": ["Si2–O11"], "free_energy_at_25_C_kJ_per_mol": {"ωB97M-V": 62.5, "PBE0-D3(BJ)": 64.4, "r²SCAN-D4": 58.7, "LC-ωPBE-D3(BJ)": 66.4, "ωB97M-V in C-PCM": 67.0}, "energy_without_thermal_terms_by_ωB97M-V_kJ_per_mol": -34.5, "centre": "Si2", "centre's_charge": 1.95, "centre's_neighbours": [{"atoms": "Si2–O7", "group": "O(Si), which leaves", "length_ang": 1.637, "bond_order": 0.7, "charge": -1.01, "hydrogen_bonds_accepted": 1}, {"atoms": "Si2–F1", "group": "F", "length_ang": 1.653, "bond_order": 0.56, "charge": -0.61, "hydrogen_bonds_accepted": 0, "angle_from_the_leaving_atom": 99}, {"atoms": "Si2–O3", "group": "O(Si)", "length_ang": 1.623, "bond_order": 0.73, "charge": -1.01, "hydrogen_bonds_accepted": 0, "angle_from_the_leaving_atom": 115}, {"atoms": "Si2–O5", "group": "O(Si)", "length_ang": 1.62, "bond_order": 0.75, "charge": -1.01, "hydrogen_bonds_accepted": 0, "angle_from_the_leaving_atom": 118}, {"atoms": "Si2–O11", "group": "OH₂", "length_ang": 2.281, "bond_order": 0.21, "charge": -0.74, "hydrogen_bonds_accepted": 0, "angle_from_the_leaving_atom": 83}]}, {"point": "intermediate 1", "what": "an adduct", "molecules": "Si₄H₁₁O₄F + NH₄⁺ + 3 H₂O", "free_energy_at_25_C_kJ_per_mol": {"ωB97M-V": 53.6, "PBE0-D3(BJ)": 53.7, "r²SCAN-D4": 45.6, "LC-ωPBE-D3(BJ)": 55.0, "ωB97M-V in C-PCM": 60.8}, "energy_without_thermal_terms_by_ωB97M-V_kJ_per_mol": -44.6, "centre": "Si2", "centre's_charge": 1.91, "centre's_neighbours": [{"atoms": "Si2–O7", "group": "O(Si), which leaves", "length_ang": 1.65, "bond_order": 0.7, "charge": -1.02, "hydrogen_bonds_accepted": 0}, {"atoms": "Si2–F1", "group": "F", "length_ang": 1.726, "bond_order": 0.48, "charge": -0.61, "hydrogen_bonds_accepted": 0, "angle_from_the_leaving_atom": 92}, {"atoms": "Si2–O3", "group": "O(Si)", "length_ang": 1.649, "bond_order": 0.7, "charge": -1.02, "hydrogen_bonds_accepted": 0, "angle_from_the_leaving_atom": 124}, {"atoms": "Si2–O5", "group": "O(Si)", "length_ang": 1.67, "bond_order": 0.67, "charge": -1.0, "hydrogen_bonds_accepted": 1, "angle_from_the_leaving_atom": 117}, {"atoms": "Si2–O12", "group": "OH₂", "length_ang": 1.859, "bond_order": 0.42, "charge": -0.71, "hydrogen_bonds_accepted": 0, "angle_from_the_leaving_atom": 87}]}, {"point": "saddle 2", "what": "Between the two ends of its descents, H32 moves from O13 to O12.", "unstable_mode_per_cm": "451i", "that_mode_mostly_changes": ["O13–H32", "O12–H32"], "free_energy_at_25_C_kJ_per_mol": {"ωB97M-V": 65.5, "PBE0-D3(BJ)": 61.3, "r²SCAN-D4": 49.2, "LC-ωPBE-D3(BJ)": 62.3, "ωB97M-V in C-PCM": 79.8}, "energy_without_thermal_terms_by_ωB97M-V_kJ_per_mol": -29.5, "note": "By ωB97M-V, with the thermal terms, it lies under a neighbouring minimum, and so is no barrier from that side.", "centre": "Si2", "centre's_charge": 1.9, "centre's_neighbours": [{"atoms": "Si2–O7", "group": "O(Si), which leaves", "length_ang": 1.657, "bond_order": 0.69, "charge": -1.02, "hydrogen_bonds_accepted": 0}, {"atoms": "Si2–F1", "group": "F", "length_ang": 1.737, "bond_order": 0.47, "charge": -0.62, "hydrogen_bonds_accepted": 0, "angle_from_the_leaving_atom": 92}, {"atoms": "Si2–O3", "group": "O(Si)", "length_ang": 1.658, "bond_order": 0.69, "charge": -1.02, "hydrogen_bonds_accepted": 0, "angle_from_the_leaving_atom": 118}, {"atoms": "Si2–O5", "group": "O(Si)", "length_ang": 1.658, "bond_order": 0.68, "charge": -1.02, "hydrogen_bonds_accepted": 0, "angle_from_the_leaving_atom": 121}, {"atoms": "Si2–O13", "group": "OH", "length_ang": 1.834, "bond_order": 0.45, "charge": -0.77, "hydrogen_bonds_accepted": 2, "angle_from_the_leaving_atom": 89}], "other_changing_bonds": [{"atoms": "O12–H32", "length_ang": 1.169, "bond_order": 0.46}, {"atoms": "O13–H32", "length_ang": 1.252, "bond_order": 0.38}]}, {"point": "intermediate 2", "what": "an adduct", "molecules": "Si₄H₁₀O₄F⁻ + H₃O⁺ + NH₄⁺ + 2 H₂O", "free_energy_at_25_C_kJ_per_mol": {"ωB97M-V": 74.8, "PBE0-D3(BJ)": 69.3, "r²SCAN-D4": 59.0, "LC-ωPBE-D3(BJ)": 72.7, "ωB97M-V in C-PCM": 89.0}, "energy_without_thermal_terms_by_ωB97M-V_kJ_per_mol": -32.7, "centre": "Si2", "centre's_charge": 1.9, "centre's_neighbours": [{"atoms": "Si2–O7", "group": "O(Si), which leaves", "length_ang": 1.769, "bond_order": 0.52, "charge": -0.98, "hydrogen_bonds_accepted": 1}, {"atoms": "Si2–F1", "group": "F", "length_ang": 1.751, "bond_order": 0.47, "charge": -0.63, "hydrogen_bonds_accepted": 0, "angle_from_the_leaving_atom": 179}, {"atoms": "Si2–O3", "group": "O(Si)", "length_ang": 1.663, "bond_order": 0.67, "charge": -1.0, "hydrogen_bonds_accepted": 0, "angle_from_the_leaving_atom": 90}, {"atoms": "Si2–O5", "group": "O(Si)", "length_ang": 1.678, "bond_order": 0.65, "charge": -1.0, "hydrogen_bonds_accepted": 1, "angle_from_the_leaving_atom": 91}, {"atoms": "Si2–O13", "group": "OH", "length_ang": 1.683, "bond_order": 0.69, "charge": -0.87, "hydrogen_bonds_accepted": 1, "angle_from_the_leaving_atom": 90}]}, {"point": "saddle 3", "what": "Between the two ends of its descents, H31 moves from O9 to O7.", "unstable_mode_per_cm": "518i", "that_mode_mostly_changes": ["O7–H31", "O9–H31"], "free_energy_at_25_C_kJ_per_mol": {"ωB97M-V": 74.2, "PBE0-D3(BJ)": 68.2, "r²SCAN-D4": 56.1, "LC-ωPBE-D3(BJ)": 71.1, "ωB97M-V in C-PCM": 83.0}, "energy_without_thermal_terms_by_ωB97M-V_kJ_per_mol": -23.9, "note": "By ωB97M-V, with the thermal terms, it lies under a neighbouring minimum, and so is no barrier from that side.", "centre": "Si2", "centre's_charge": 1.9, "centre's_neighbours": [{"atoms": "Si2–O7", "group": "O(Si), which leaves", "length_ang": 1.85, "bond_order": 0.44, "charge": -0.92, "hydrogen_bonds_accepted": 1}, {"atoms": "Si2–F1", "group": "F", "length_ang": 1.725, "bond_order": 0.48, "charge": -0.61, "hydrogen_bonds_accepted": 1, "angle_from_the_leaving_atom": 177}, {"atoms": "Si2–O3", "group": "O(Si)", "length_ang": 1.655, "bond_order": 0.68, "charge": -1.0, "hydrogen_bonds_accepted": 0, "angle_from_the_leaving_atom": 87}, {"atoms": "Si2–O5", "group": "O(Si)", "length_ang": 1.647, "bond_order": 0.69, "charge": -1.01, "hydrogen_bonds_accepted": 0, "angle_from_the_leaving_atom": 92}, {"atoms": "Si2–O13", "group": "OH", "length_ang": 1.673, "bond_order": 0.7, "charge": -0.87, "hydrogen_bonds_accepted": 1, "angle_from_the_leaving_atom": 90}], "other_changing_bonds": [{"atoms": "O7–H31", "length_ang": 1.225, "bond_order": 0.4}, {"atoms": "O9–H31", "length_ang": 1.191, "bond_order": 0.43}]}, {"point": "intermediate 3", "what": "an adduct", "molecules": "Si₄H₁₁O₄F + NH₄⁺ + 3 H₂O", "free_energy_at_25_C_kJ_per_mol": {"ωB97M-V": 73.1, "PBE0-D3(BJ)": 71.6, "r²SCAN-D4": 62.5, "LC-ωPBE-D3(BJ)": 72.7, "ωB97M-V in C-PCM": 79.5}, "energy_without_thermal_terms_by_ωB97M-V_kJ_per_mol": -30.3, "centre": "Si2", "centre's_charge": 1.92, "centre's_neighbours": [{"atoms": "Si2–O7", "group": "OH(Si), which leaves", "length_ang": 1.98, "bond_order": 0.34, "charge": -0.85, "hydrogen_bonds_accepted": 0}, {"atoms": "Si2–F1", "group": "F", "length_ang": 1.675, "bond_order": 0.53, "charge": -0.62, "hydrogen_bonds_accepted": 0, "angle_from_the_leaving_atom": 178}, {"atoms": "Si2–O3", "group": "O(Si)", "length_ang": 1.642, "bond_order": 0.69, "charge": -1.01, "hydrogen_bonds_accepted": 0, "angle_from_the_leaving_atom": 83}, {"atoms": "Si2–O5", "group": "O(Si)", "length_ang": 1.653, "bond_order": 0.68, "charge": -1.01, "hydrogen_bonds_accepted": 1, "angle_from_the_leaving_atom": 88}, {"atoms": "Si2–O13", "group": "OH", "length_ang": 1.659, "bond_order": 0.72, "charge": -0.86, "hydrogen_bonds_accepted": 1, "angle_from_the_leaving_atom": 88}]}, {"point": "saddle 4", "what": "Between the two ends of its descents, Si2–O7 breaks.", "unstable_mode_per_cm": "106i", "that_mode_mostly_changes": ["Si2–O7"], "free_energy_at_25_C_kJ_per_mol": {"ωB97M-V": 71.4, "PBE0-D3(BJ)": 71.2, "r²SCAN-D4": 63.2, "LC-ωPBE-D3(BJ)": 73.1, "ωB97M-V in C-PCM": 77.4}, "energy_without_thermal_terms_by_ωB97M-V_kJ_per_mol": -29.3, "note": "By ωB97M-V, with the thermal terms, it lies under a neighbouring minimum, and so is no barrier from that side.", "centre": "Si2", "centre's_charge": 1.94, "centre's_neighbours": [{"atoms": "Si2–O7", "group": "OH(Si), which leaves", "length_ang": 2.24, "bond_order": 0.21, "charge": -0.87, "hydrogen_bonds_accepted": 0}, {"atoms": "Si2–F1", "group": "F", "length_ang": 1.656, "bond_order": 0.55, "charge": -0.6, "hydrogen_bonds_accepted": 1, "angle_from_the_leaving_atom": 178}, {"atoms": "Si2–O3", "group": "O(Si)", "length_ang": 1.622, "bond_order": 0.73, "charge": -1.01, "hydrogen_bonds_accepted": 0, "angle_from_the_leaving_atom": 85}, {"atoms": "Si2–O5", "group": "O(Si)", "length_ang": 1.624, "bond_order": 0.72, "charge": -1.0, "hydrogen_bonds_accepted": 0, "angle_from_the_leaving_atom": 80}, {"atoms": "Si2–O13", "group": "OH", "length_ang": 1.645, "bond_order": 0.74, "charge": -0.87, "hydrogen_bonds_accepted": 1, "angle_from_the_leaving_atom": 84}]}, {"point": "the products' complex", "molecules": "Si₃H₇O₃F + SiH₄O + NH₄⁺ + 3 H₂O", "free_energy_at_25_C_kJ_per_mol": {"ωB97M-V": 45.3, "PBE0-D3(BJ)": 37.3, "r²SCAN-D4": 32.7, "LC-ωPBE-D3(BJ)": 44.4, "ωB97M-V in C-PCM": 50.0}, "energy_without_thermal_terms_by_ωB97M-V_kJ_per_mol": -48.5, "centre": "Si2", "centre's_charge": 2.01, "centre's_neighbours": [{"atoms": "Si2–O7", "group": "OH(Si), which leaves", "length_ang": 3.742, "bond_order": 0, "charge": -0.89, "hydrogen_bonds_accepted": 1}, {"atoms": "Si2–F1", "group": "F", "length_ang": 1.611, "bond_order": 0.62, "charge": -0.58, "hydrogen_bonds_accepted": 0}, {"atoms": "Si2–O3", "group": "O(Si)", "length_ang": 1.606, "bond_order": 0.75, "charge": -1.02, "hydrogen_bonds_accepted": 0}, {"atoms": "Si2–O5", "group": "O(Si)", "length_ang": 1.602, "bond_order": 0.75, "charge": -1.02, "hydrogen_bonds_accepted": 0}, {"atoms": "Si2–O13", "group": "OH", "length_ang": 1.618, "bond_order": 0.78, "charge": -0.91, "hydrogen_bonds_accepted": 1}]}], "barrier": {"at_25_C_kJ_per_mol": {"ωB97M-V": 74.8, "PBE0-D3(BJ)": 71.6, "r²SCAN-D4": 63.2, "LC-ωPBE-D3(BJ)": 73.1, "ωB97M-V in C-PCM": 89.0}, "range_over_the_methods_kJ_per_mol": 25.8, "that_range_as_percent_of_ωB97M-V's_barrier": 34, "by_ωB97M-V_it_runs": "from the separate reactants to intermediate 2", "its_parts_by_ωB97M-V_kJ_per_mol": {"energy_in_a_vacuum": 42.6, "the_continuum": -75.3, "zero_point_energy": 28.0, "thermal_enthalpy": -16.8, "minus_T_times_entropy": 96.3}, "the_same_rise_by_the_structures'_B3LYP-D4_kJ_per_mol": 77.4}, "rates": [{"celsius": 25, "barrier_by_ωB97M-V_kJ_per_mol": 74.8, "log10_of_the_rate_per_second_with_1_mol_per_L_of_etchant": {"ωB97M-V": -0.3, "PBE0-D3(BJ)": 0.2, "r²SCAN-D4": 1.7, "LC-ωPBE-D3(BJ)": 0.0, "ωB97M-V in C-PCM": -2.8}, "log10_of_the_dilute_rate_constant_from_the_separate_reactants_by_ωB97M-V_L_per_mol_s": -0.3}, {"celsius": 80, "barrier_by_ωB97M-V_kJ_per_mol": 90.6, "log10_of_the_rate_per_second_with_1_mol_per_L_of_etchant": {"ωB97M-V": -0.5, "PBE0-D3(BJ)": 0.0, "r²SCAN-D4": 1.3, "LC-ωPBE-D3(BJ)": -0.2, "ωB97M-V in C-PCM": -2.6}}], "net_reaction": {"about": "That bond's reaction with the neutral reagent, between separate molecules in the continuum with no explicit water, each at 1 mol/L but for water, which is pure. Against eight measured equilibria, ωB97M-V's net reactions are 28 kJ/mol (109%) too favourable for the four in which HF replaces a borate's OH, and 6 (47%) off on average for the rest.", "smiles": "F[Si](O[SiH3])(O[SiH3])O[SiH3] + O >> O[SiH3] + O[Si](F)(O[SiH3])O[SiH3]", "free_energy_at_25_C_kJ_per_mol": {"ωB97M-V": 5.2, "PBE0-D3(BJ)": 6.0, "r²SCAN-D4": 4.6, "LC-ωPBE-D3(BJ)": 7.8, "CCSD(T)": 7.5, "ωB97M-V in C-PCM": 6.1}, "energy_without_thermal_terms_by_ωB97M-V_kJ_per_mol": 18.9}, "other_saddles_or_held_points": {"about": "These are the structures' own B3LYP-D4 energies, with no thermal terms, above the reactants' complex. None is on the paths above.", "list": [{"between": ["intermediate 2", "an adduct"], "is_a_saddle": true, "energy_kJ_per_mol": 33.5, "changing_bonds_ang": ["O–H 1.22", "O–H 1.19"]}, {"between": ["the reactants' complex", "intermediate 2"], "is_a_saddle": true, "energy_kJ_per_mol": 38.6, "changing_bonds_ang": ["Si–O 1.87", "O–H 1.18", "O–H 1.25"]}]}, "starts_in_the_search": 11367, "series": ["Si–OSiH₃, with F or OSiH₃ on the centre, in which what changes is the number of OSiH₃ groups on the centre", "Si(OSiH₃)₂R–OSiH₃, in which what changes is the group R on the centre", "Si(OSiH₃)₂F–OSiH₃ with each etchant"], "structures_ang": {"the separate cluster": ["F -1.086 2.367 -0.563", "Si -0.433 0.937 -0.238", "O 0.934 1.213 0.558", "Si 2.558 0.988 0.772", "O -1.490 0.125 0.658", "Si -1.911 -0.629 2.069", "O -0.168 0.209 -1.644", "Si -0.313 -1.086 -2.662", "H 3.202 2.317 0.859", "H 2.765 0.236 2.030", "H 3.104 0.226 -0.376", "H -2.403 -1.984 1.737", "H -2.980 0.158 2.723", "H -0.724 -0.715 2.952", "H 1.004 -1.755 -2.765", "H -0.735 -0.583 -3.988", "H -1.322 -2.026 -2.122"], "the reactants' complex": ["F -1.661 -2.354 -2.103", "Si -1.233 -1.048 -1.264", "O -0.457 -0.088 -2.312", "Si -0.533 1.421 -3.014", "O -2.597 -0.407 -0.724", "Si -3.497 0.626 0.197", "O -0.250 -1.549 -0.098", "Si 0.647 -2.738 0.621", "O -0.410 1.576 0.332", "N -0.344 0.347 2.842", "O 2.444 -0.587 -2.177", "O 2.423 -0.012 2.598", "O 2.273 0.999 0.042", "H -1.786 2.096 -2.616", "H 0.647 2.201 -2.589", "H -0.503 1.223 -4.480", "H -3.326 2.016 -0.276", "H -4.911 0.215 0.039", "H -3.102 0.509 1.619", "H 0.258 -4.054 0.061", "H 2.080 -2.481 0.365", "H 0.372 -2.699 2.074", "H 0.558 1.459 0.174", "H -0.561 2.531 0.306", "H -0.595 0.955 3.628", "H 0.674 0.100 2.891", "H -0.918 -0.502 2.879", "H -0.500 0.849 1.934", "H 2.398 0.409 -0.744", "H 2.736 -1.496 -2.007", "H 2.467 0.278 1.655", "H 2.845 -0.883 2.623", "H 1.493 -0.660 -2.375", "H 2.868 1.750 -0.101"], "saddle 1": ["F -2.887 1.605 0.367", "Si -1.296 1.319 0.020", "O -1.456 0.879 -1.534", "Si -2.618 0.492 -2.641", "O -0.731 2.785 0.413", "Si 0.629 3.723 0.374", "O -1.033 0.090 1.070", "Si -1.004 -0.162 2.708", "O 1.823 -2.925 1.506", "N -0.159 -2.289 -0.444", "O 0.892 0.966 -0.521", "O 1.093 -0.892 -2.604", "O 2.468 -0.220 1.340", "H -1.920 -0.014 -3.844", "H -3.509 -0.560 -2.096", "H -3.415 1.692 -2.987", "H 0.233 5.030 0.950", "H 1.097 3.928 -1.015", "H 1.705 3.138 1.205", "H -2.358 0.043 3.275", "H -0.051 0.780 3.340", "H -0.568 -1.559 2.918", "H 2.549 -3.548 1.343", "H 1.432 -3.205 2.349", "H 0.283 -1.900 -1.302", "H -0.652 -1.525 0.045", "H 0.574 -2.657 0.198", "H -0.819 -3.032 -0.691", "H 1.439 0.533 0.184", "H 0.977 0.390 -1.311", "H 1.981 -1.165 -2.882", "H 0.603 -0.738 -3.428", "H 2.262 -1.174 1.468", "H 2.439 0.170 2.227"], "intermediate 1": ["F -0.802 -0.047 -2.745", "Si -0.334 0.569 -1.201", "O -1.780 1.334 -0.997", "Si -3.200 1.408 -1.834", "O -0.151 -0.972 -0.587", "Si -0.133 -2.438 -1.374", "O 1.006 1.297 -1.832", "Si 1.714 1.370 -3.320", "O 2.305 -1.299 3.249", "N -0.375 -1.424 2.274", "O -1.570 1.205 2.468", "O 0.162 1.301 0.434", "O 2.518 0.681 1.326", "H -3.778 0.056 -2.023", "H -4.131 2.227 -1.023", "H -3.007 2.054 -3.155", "H 0.212 -3.434 -0.331", "H 0.897 -2.456 -2.436", "H -1.461 -2.768 -1.939", "H 2.072 0.017 -3.809", "H 2.949 2.174 -3.167", "H 0.822 2.031 -4.303", "H 2.465 -0.999 4.159", "H 2.864 -2.086 3.140", "H -0.270 -1.313 1.247", "H 0.569 -1.451 2.713", "H -0.899 -0.600 2.617", "H -0.889 -2.284 2.486", "H -2.498 1.334 2.211", "H -1.410 1.848 3.178", "H -0.504 1.315 1.176", "H 1.072 1.048 0.802", "H 3.065 0.344 0.600", "H 2.500 -0.042 1.997"], "saddle 2": ["F 0.872 -0.364 -2.345", "Si 0.310 0.567 -0.990", "O -1.159 0.820 -1.716", "Si -1.845 0.323 -3.129", "O 0.531 -0.721 0.029", "Si 0.964 -2.299 -0.132", "O 1.505 1.694 -1.210", "Si 2.737 1.878 -2.288", "O -3.189 -1.376 0.245", "N 1.616 0.766 2.518", "O -0.343 -1.092 3.473", "O -1.923 0.336 1.820", "O -0.252 1.482 0.497", "H -1.921 -1.156 -3.200", "H -3.221 0.876 -3.155", "H -1.100 0.836 -4.305", "H 2.359 -2.432 -0.620", "H 0.867 -2.906 1.219", "H 0.048 -3.019 -1.049", "H 3.693 0.747 -2.212", "H 2.230 2.003 -3.676", "H 3.444 3.129 -1.920", "H -2.573 -1.822 -0.358", "H -0.192 -2.006 3.178", "H 1.030 1.204 1.777", "H 1.034 0.045 2.990", "H -3.836 -0.947 -0.337", "H 2.437 0.324 2.091", "H -1.404 -0.221 2.464", "H -0.597 -1.162 4.408", "H -2.416 -0.303 1.222", "H -1.143 0.914 1.169", "H 1.924 1.471 3.196", "H -0.486 2.410 0.345"], "intermediate 2": ["F -1.934 -1.710 -1.372", "Si -1.220 -0.652 -0.173", "O -2.606 0.268 -0.150", "Si -4.050 0.275 -0.938", "O 0.005 -0.272 -1.256", "Si 0.409 -0.947 -2.717", "O -0.494 0.405 1.045", "Si -1.296 1.540 1.946", "O 1.851 -0.158 1.845", "N 1.483 2.096 -0.883", "O 3.702 0.594 0.139", "O 1.375 -2.647 1.905", "O -1.032 -1.978 0.846", "H -4.817 1.431 -0.415", "H -3.863 0.442 -2.400", "H -4.816 -0.968 -0.679", "H -0.621 -0.688 -3.748", "H 0.654 -2.402 -2.589", "H 1.669 -0.274 -3.119", "H -1.716 2.707 1.135", "H -0.312 2.011 2.955", "H -2.464 0.974 2.661", "H 2.574 0.086 1.186", "H 0.927 0.127 1.476", "H 1.600 2.519 -1.810", "H 2.394 1.722 -0.550", "H 1.141 2.809 -0.230", "H 0.814 1.297 -0.938", "H 4.496 0.970 0.552", "H 4.023 -0.089 -0.472", "H 1.787 -1.186 1.921", "H 1.275 -3.011 2.798", "H -1.390 -2.792 0.463", "H 0.454 -2.501 1.566"], "saddle 3": ["F -0.044 1.598 1.579", "Si -0.423 0.888 0.054", "O -0.585 2.377 -0.650", "Si -0.347 3.953 -0.230", "O 1.035 0.124 0.015", "Si 2.272 -0.375 -0.937", "O -0.916 0.175 -1.582", "Si -1.140 1.063 -2.983", "O -1.116 -2.227 -1.735", "N 1.547 -0.159 3.060", "O 0.302 -3.256 0.158", "O -0.563 -1.912 2.371", "O -1.683 0.072 0.794", "H 1.048 4.176 0.219", "H -0.608 4.762 -1.443", "H -1.285 4.362 0.844", "H 1.790 -1.177 -2.087", "H 3.013 0.802 -1.454", "H 3.179 -1.199 -0.104", "H -1.429 0.046 -4.024", "H 0.088 1.797 -3.358", "H -2.295 1.981 -2.878", "H -2.045 -2.479 -1.602", "H -0.577 -2.665 -0.984", "H 2.446 -0.425 2.644", "H 1.680 0.045 4.056", "H 0.853 -0.931 2.938", "H 1.164 0.670 2.571", "H 0.191 -4.214 0.255", "H -0.003 -2.862 1.013", "H -1.022 -1.043 -1.657", "H -1.113 -1.227 1.923", "H -2.277 -0.400 0.194", "H -1.139 -2.342 3.021"], "intermediate 3": ["F -0.164 1.492 1.754", "Si -0.434 0.890 0.214", "O -0.789 2.340 -0.470", "Si -0.780 3.942 -0.067", "O 1.107 0.312 0.060", "Si 2.211 0.110 -1.162", "O -0.810 0.196 -1.602", "Si -1.373 1.133 -2.892", "O -0.795 -2.317 -1.772", "N 1.857 -0.572 2.736", "O 0.559 -3.171 0.388", "O -0.590 -1.942 2.588", "O -1.614 -0.130 0.779", "H 0.568 4.348 0.396", "H -1.138 4.691 -1.292", "H -1.776 4.214 0.996", "H 2.169 1.273 -2.078", "H 3.537 0.020 -0.511", "H 1.943 -1.134 -1.917", "H -1.568 0.159 -3.992", "H -0.359 2.131 -3.277", "H -2.662 1.767 -2.551", "H -1.697 -2.670 -1.724", "H -0.323 -2.671 -0.966", "H 2.671 -1.195 2.765", "H 1.959 0.154 3.453", "H 0.982 -1.119 2.894", "H 1.782 -0.134 1.800", "H 0.608 -4.134 0.480", "H 0.139 -2.850 1.220", "H -0.812 -0.844 -1.705", "H -1.130 -1.297 2.076", "H -2.101 -0.654 0.127", "H -1.176 -2.335 3.252"], "saddle 4": ["F -0.963 1.136 -1.924", "Si 0.206 0.446 -0.973", "O -0.708 -0.744 -0.356", "Si -0.632 -2.300 0.191", "O 1.286 0.053 -2.121", "Si 1.493 0.019 -3.760", "O 1.823 -0.418 0.314", "Si 3.289 -0.943 -0.288", "O -1.894 2.180 1.413", "N -3.472 0.768 -0.445", "O -1.183 0.281 3.284", "O 1.464 -0.104 2.851", "O 0.447 1.788 -0.054", "H -0.265 -2.335 1.623", "H 0.349 -3.077 -0.602", "H -1.985 -2.877 0.017", "H 1.432 1.395 -4.306", "H 2.825 -0.571 -4.016", "H 0.438 -0.814 -4.383", "H 3.999 0.157 -0.978", "H 3.081 -2.077 -1.214", "H 4.092 -1.393 0.875", "H -2.137 3.075 1.695", "H -2.990 1.321 0.303", "H -3.600 -0.202 -0.135", "H -4.387 1.181 -0.659", "H -2.878 0.779 -1.285", "H 1.704 -0.337 1.322", "H -1.699 -0.513 3.074", "H -1.496 0.966 2.646", "H -1.045 2.266 0.924", "H 1.730 -0.876 3.373", "H 1.185 1.763 0.572", "H 0.490 0.007 3.021"], "the products' complex": ["F -2.416 -1.374 -2.772", "Si -1.291 -0.817 -1.763", "O -1.328 0.785 -1.869", "Si -0.789 2.265 -2.354", "O 0.107 -1.426 -2.253", "Si 1.406 -2.427 -2.390", "O 1.380 0.599 0.442", "Si 2.612 1.002 -0.585", "O 0.528 -1.786 1.331", "N -0.258 -0.338 3.625", "O -0.594 1.836 1.826", "O -2.818 0.336 1.355", "O -1.652 -1.329 -0.271", "H 0.073 2.838 -1.297", "H -1.969 3.132 -2.566", "H -0.020 2.128 -3.613", "H 2.037 -2.187 -3.706", "H 2.367 -2.127 -1.305", "H 0.957 -3.835 -2.285", "H 2.235 0.755 -1.999", "H 2.862 2.448 -0.393", "H 3.836 0.224 -0.271", "H 0.985 -2.635 1.233", "H -0.275 -1.828 0.762", "H 0.054 -1.013 2.892", "H -0.410 0.584 3.162", "H 0.461 -0.252 4.352", "H -1.132 -0.663 4.052", "H -0.506 2.796 1.917", "H 0.149 1.532 1.248", "H -2.099 0.998 1.503", "H 1.202 -0.339 0.714", "H -2.154 -0.705 0.347", "H -3.540 0.825 0.931"]}, "run_times": ["search by a learned potential (OrbMol-v2) plus a model of solvation (34 atoms): 786 s on 32 vCPUs (Intel Xeon).", "convergence of saddles, with the descents to their ends, by B3LYP-D4 in C-PCM water, in PySCF, 7 runs (34 atoms): 778 to 3,068 s each on 16 vCPUs (AMD EPYC, Intel Xeon).", "relaxation of the lowest candidates by B3LYP-D4 in C-PCM water, in PySCF, 5 runs (34 atoms): 576 to 827 s each on 16 vCPUs (AMD EPYC, Intel Xeon).", "vibrations by B3LYP-D4 in C-PCM water, in PySCF, 9 runs (34 atoms): 805 to 1,411 s each on 32 vCPUs (AMD EPYC, Intel Xeon).", "def2-TZVPD single points in PySCF, in four functionals in SMD water, and in ωB97M-V also in C-PCM and a vacuum, 11 runs (34 atoms): 728 to 1,405 s each on 8 vCPUs (AMD EPYC, Intel Xeon).", "search by a learned potential (OrbMol-v2) plus a model of solvation, 3 runs (14 to 17 atoms): 109 to 461 s each on 16 vCPUs (AMD EPYC, Intel Xeon).", "relaxation of the lowest candidates by B3LYP-D4 in C-PCM water, in PySCF (17 atoms): 213 s on 8 vCPUs (AMD EPYC).", "vibrations by B3LYP-D4 in C-PCM water, in PySCF, 2 runs (14 to 17 atoms): 130 to 227 s each on 16 vCPUs (AMD EPYC).", "relaxation of the lowest candidates by B3LYP-D4 in C-PCM water, in PySCF, 4 runs (3 to 17 atoms): 17 to 327 s each on 4 vCPUs (AMD EPYC).", "vibrations by B3LYP-D4 in C-PCM water, in PySCF, 3 runs (3 to 17 atoms): 7 to 412 s each on 4 vCPUs (AMD EPYC).", "search by a learned potential (OrbMol-v2) plus a model of solvation, 2 runs (3 to 6 atoms): 10 to 18 s each on 4 vCPUs (AMD EPYC).", "def2-TZVPD single points in PySCF, in four functionals in SMD water, and in ωB97M-V also in C-PCM and a vacuum, 5 runs (3 to 17 atoms): 18 to 279 s each on 4 vCPUs (AMD EPYC)."]}